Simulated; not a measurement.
{"formula": "Hf2S3", "space_group": "Cc", "property": "surface energy and work function", "of": {"face": "(3 3 -1)", "terminations": ["Hf0.5S (out of Hf2S3), with Hf1.75S2.5 (out of Hf2S3) at 1.81 Å and Hf2S3 at 3.60 Å beneath it as cut", "Hf0.25S0.5 (out of Hf2S3), with Hf1.5S2 (out of Hf2S3) at 1.80 Å and Hf2S3 at 3.59 Å beneath it as cut"]}, "method": {"name": "r²SCAN on a slab", "program": "dft", "known_error": "In our r²SCAN tests, work functions were 0.2 eV too low on average and up to 0.7 (37 faces of 16 crystals), and five elements' mean surface energies within 21% of measurement; compounds' are untested."}, "notes": ["The surface stress is rough: in our test on one face of a metal, it went from 0.8 to 1.9 N/m with the mesh and the thickness.", "The cut isn't flat, but goes round some atoms.", "The cut breaks 12.5 Hf–S (2.48 to 2.68 Å) bonds per nm², for the two new faces together.", "The slab's two sides differ, so its energy and stress are their means, and any pair of numbers is in the order of the terminations.", "The slab is bare and stoichiometric. A learned potential (PET-OMat) chose its cut and starting positions, from which r²SCAN relaxed it, with its middle held. A reconstruction may have been missed, and no other thickness was tried.", "The values leave out spin–orbit coupling."], "structure": {"cell": {"a": 10.721, "b": 6.182, "c": 12.546, "beta": 106.37}, "sites": [["Hf", "4a", 0, 0.0844, 0], ["Hf", "4a", 0.0916, 0.0839, 0.2708], ["Hf", "4a", 0.1708, 0.4206, 0.5049], ["Hf", "4a", 0.3439, 0.0884, 0.0058], ["S", "4a", 0.0484, 0.4125, 0.1335], ["S", "4a", 0.132, 0.2579, 0.8782], ["S", "4a", 0.2104, 0.0806, 0.6277], ["S", "4a", 0.2984, 0.2501, 0.3782], ["S", "4a", 0.3824, 0.4185, 0.1339], ["S", "4a", 0.458, 0.2424, 0.8764]], "relaxed_in": "r²SCAN", "starting_structure": "a guess, made by putting other elements into another crystal's structure, and relaxing or resizing it with learned potentials", "slab": {"atoms": 120, "thickness_A": 10.7, "surface_cell": {"a": 6.19, "b": 36.11, "gamma": 89.8}}}, "values": {"mean_surface_energy_J_per_m2": 1.08, "work_function_eV": [4.07, 3.74], "mean_tensile_surface_stress_averaged_over_directions_N_per_m": 0.3, "outer_atoms_move_out_from_slab_middle_A": [{"S": {"least": 0.01, "greatest": 0.23}, "Hf": -0.51}, {"S": 0.02, "Hf": -0.54}]}, "ground_state": {"method": "r²SCAN", "program": "dft", "energy_above_hull_meV_per_atom": 3, "magnetic_order": "none"}, "notes_on_the_results": {"notes": ["Another cut of this face gives 1.1 J/m², as the mean of its two sides."]}, "run_times": {"this_property": ["The learned potential PET-OMat, first guess at the structure, which DFT may not use (20 atoms): 16 s on 4 vCPUs (AMD EPYC).", "The learned potential PET-OMat, screening and relaxations of candidate slabs, 6 runs: from 11 s (at most 112 atoms) to 3.9 min (at most 112 atoms, 15 faces) on 16 vCPUs (AMD EPYC), summing to 10 min.", "r²SCAN relaxation in a fixed cell, 5 runs (cell with vacuum): from 44 s (20 atoms, 36 k-points, 6 steps) to 11 min (120 atoms, 6 k-points, 12 steps) on 16 vCPUs (AMD EPYC), summing to 31 min.", "r²SCAN single point, 8 runs: from 44 s (20 atoms, 81 k-points, cell with vacuum) to 10 min (120 atoms, 18 k-points, cell with vacuum) on 16 vCPUs (AMD EPYC), summing to 44 min.", "Together these used 23 vCPU-hours.", "These runs were for 5 cuts of its faces together."]}}